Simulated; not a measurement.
{"material": "amorphous Sb₁₃In₆Se₈₁", "nominal_atomic_percent": {"In": 6.0, "Sb": 13.0, "Se": 81.0}, "how_its_cells_were_made": "A learned potential (a NEP) cooled 6 melts of about 100 atoms (starting temperature 1200 K) at 0.7 to 2.1 K/ps, under 0.3 GPa, and another, PET-MAD, annealed them. VASP, in r²SCAN+rVV10 without spin, then relaxed each glass's atoms and volume at 0 K. The melts were cooled under a load, which was chosen to bring six trial glasses near their measured densities. So fast a quench leaves more disorder than a real glass has, and the composition may really crystallise or unmix.", "cell": "Number 6 of 6. One cell's values scatter about the glass's.", "atoms_in_the_cell": {"In": 6, "Sb": 12, "Se": 79}, "structure": {"method": "A learned potential's quench, last relaxed in r²SCAN+rVV10 by our DFT code.", "cubic_cell_side_angstrom": 14.22, "positions_angstrom": {"In": [[11.42, 13.33, 8.36], [12.63, 3.68, 8.78], [10.98, 7.36, 7.87], [7.05, 5.1, 11.61], [5.14, 7.84, 10.78], [6.92, 6.96, 7.64]], "Sb": [[14.02, 6.12, 5.95], [3.58, 10.5, 8.37], [0.41, 11.09, 1.69], [12.5, 10.09, 12.15], [9.33, 12.43, 11.43], [2.11, 3.38, 7.27], [12.72, 8.92, 4.02], [10.67, 1.89, 11.56], [11.11, 5.73, 12.02], [1.13, 7.56, 12.0], [8.79, 8.86, 10.84], [7.65, 0.14, 8.47]], "Se": [[14.14, 13.48, 2.7], [12.68, 12.27, 6.4], [9.17, 4.05, 12.73], [10.23, 6.45, 1.33], [9.35, 4.36, 2.13], [12.78, 8.01, 9.83], [5.7, 7.66, 5.29], [6.25, 9.24, 8.89], [9.71, 7.53, 4.29], [1.67, 12.35, 7.96], [5.33, 5.5, 9.63], [13.36, 6.5, 3.43], [12.13, 12.18, 13.78], [1.64, 13.38, 4.2], [4.82, 8.58, 1.5], [3.76, 5.23, 6.15], [1.18, 13.99, 12.87], [2.32, 8.09, 8.19], [2.91, 7.29, 2.15], [10.61, 11.88, 5.35], [7.85, 8.23, 2.96], [10.0, 1.05, 7.05], [13.23, 8.63, 6.56], [9.09, 12.0, 8.77], [3.54, 0.13, 3.15], [0.5, 3.48, 5.1], [9.06, 6.54, 9.59], [3.95, 10.85, 5.84], [8.34, 9.95, 1.46], [9.15, 8.56, 6.38], [3.36, 5.65, 0.5], [6.39, 4.92, 0.96], [1.85, 4.09, 3.19], [11.86, 1.73, 2.07], [6.52, 3.18, 6.64], [6.51, 2.51, 8.87], [5.69, 3.41, 2.63], [12.1, 13.85, 10.75], [3.97, 1.71, 4.86], [10.36, 8.89, 12.99], [12.96, 3.95, 11.43], [14.1, 8.89, 13.96], [1.33, 2.29, 1.8], [7.05, 7.56, 12.62], [1.39, 5.41, 13.43], [5.53, 3.7, 13.31], [9.8, 14.07, 4.96], [1.67, 11.84, 11.8], [7.42, 0.69, 0.77], [4.42, 0.28, 6.68], [13.52, 2.69, 0.71], [12.16, 5.79, 0.2], [3.29, 8.88, 12.24], [7.97, 11.87, 2.88], [3.27, 0.73, 13.26], [4.32, 10.68, 2.34], [4.01, 1.45, 11.11], [5.55, 12.76, 9.17], [0.52, 1.22, 10.14], [0.96, 9.87, 3.85], [11.68, 5.08, 6.62], [11.04, 3.43, 3.47], [6.08, 9.97, 5.44], [2.21, 2.86, 10.61], [2.94, 11.77, 0.82], [9.06, 13.43, 1.49], [11.95, 10.88, 1.53], [0.72, 5.22, 8.5], [5.32, 12.74, 11.48], [2.56, 7.24, 6.02], [8.09, 4.85, 6.41], [0.46, 11.55, 9.82], [7.46, 1.92, 2.85], [13.96, 1.57, 7.86], [6.56, 13.69, 6.12], [11.19, 9.77, 9.34], [8.25, 0.56, 11.41], [10.15, 2.88, 9.24], [7.03, 11.34, 12.28]]}}, "density": {"method": "The volume that VASP's r²SCAN+rVV10 gave after the learned potential's quench.", "known_error": "It was about 4% under the measured density in 32 chalcogenide glasses and films.", "g_per_cm3": 4.84}, "thermal_conductivity": {"method": "Calculated by the harmonic theory of Allen and Feldman, in r²SCAN+rVV10 without spin, by our plane-wave PAW DFT code. That relaxed the cell's atoms again at its volume, to 0.003 eV/Å, and found its force constants by perturbation theory, at 300 eV and Γ. They were interpolated to 4×4×4 wavevectors. The long-ranged forces of the Born charges are left out in this cell, where the filled and empty levels at that k-point, which may be a defect's, lie within 0.5 eV, and the levels there are smeared by 0.05 eV. A mode's diffusivity sums its couplings to the others by the heat flux, and we gave that sum's delta function a Gaussian's standard deviation of 0.36 meV, which is four spacings of the lower half of the modes. The modes have Bose–Einstein statistics, and the structure is frozen at every temperature. Anharmonicity, the long free paths of sound waves, any electrons' heat and a film's interfaces are left out.", "known_error": "It usually reads low, and it failed its check on changes. For about 35 chalcogenide glasses and films at room temperature, it gave a median of about 0.75 of the measured value, and 0.6 to 1.15 for eight in ten. Most bulk selenides read about 0.7, as did Ge₂Sb₂Te₅, the best-measured film, while one laboratory's films and two Te-rich glasses mostly read high. It followed the changes among bulk Ge–Ga–Se glasses, but among like tellurides it did worse than assuming none. Other temperatures are unchecked, and many such glasses soften or crystallise below 600 K.", "at_300_k_w_per_m_k": 0.141, "along_x_y_and_z_at_300_k_w_per_m_k": [0.156, 0.146, 0.122], "by_temperature_w_per_m_k": {"100 K": 0.13, "150 K": 0.137, "200 K": 0.139, "250 K": 0.14, "300 K": 0.141, "400 K": 0.142, "500 K": 0.142, "600 K": 0.142}}, "notes_on_the_results": {"remarks": ["2 of the 6 melts showed Bragg peaks at first, and ended amorphous only when cooled again, faster."]}, "run_times": ["r²SCAN+rVV10 relaxation, perturbation theory and Allen–Feldman sums in our DFT code (97 atoms): 1,096 s on 16 vCPUs (AMD EPYC)."]}